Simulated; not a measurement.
{"material": "amorphous Zn₇₃W₁₄Ga₁₃ oxide", "family": "amorphous oxide semiconductors", "design": {"base": "Zn", "second": "Ga", "second_percent": 13, "third": "W", "third_percent": 14, "fourth": null, "fourth_percent": 0}, "nominal_atomic_percent": {"Ga": 5.54, "O": 57.36, "W": 5.97, "Zn": 31.13}, "method": "One cell of this glass, which learned potentials quenched from the melt and DFT then relaxed. One cell's values scatter about the glass's. Springs kept the hot anions from pairing. So fast a quench leaves more disorder than a real glass has, and the composition may really crystallise or unmix. VASP then calculated the cells in r²SCAN+rVV10 at one k-point, without spin. A cell counts as relaxed if no force is over 0.15 eV/Å. A learned potential proposes how the ions follow a strain or a field, and directions in which it slides are pinned. That can leave one cell's modulus a fifth too high. The moduli are Voigt's averages, an upper bound. Neighbours are counted within 1.32 times the cation's usual distance to its three nearest anions, and their means are over the cations. The mean bond length averages each kind of bond's median. The formation energy is from the elements' crystals and molecules, whose runs had their own cutoff and k-meshes, with no correction. The electrons' responses are plain r²SCAN's. The spectrum is of independent electrons on a finer mesh, with the empty bands raised by HSE06's shift. Tauc's line is fitted where α is 30,000 to 200,000 per cm, and no gap is given where it ends well below the cells' lowest transitions. The index is at 633 nm, from ε∞ in a finite field, with that spectrum's dispersion.", "check_against_measurements": {"summary": "Against measurements on dense films and bulk glasses of oxides and oxynitrides, this method's mean error, and its root-mean-square error in a change, were: density 1% low and 5% (45 cases); Young's modulus 18% low and 21% (29 cases); index 1% high and 3% (34 cases); dielectric constant κ 3% low and 37% (76 cases); Tauc gap 13% low and 23% (31 cases, and 1 with no value). Over amorphous materials of all sorts, they were 1% high and 2% for 50 bond lengths, and 1% high and 13% for 53 coordination numbers. No formation energy or thermal conductivity was compared.", "properties": {"density": {"bar": "met", "least_change_taken_as_resolved": "12%"}, "Young's modulus": {"bar": "missed, with an error in a change of 21% (23% among films), against a bar of 11% and 64% for predicting no change", "least_change_taken_as_resolved": "26%"}, "refractive index": {"bar": "missed, with an error in a change of 4.1% among films, against a bar of 3.5% and 19% for predicting no change", "least_change_taken_as_resolved": "7%"}, "dielectric constant κ": {"bar": "missed, with an error in a change of 37% (45% among films), against a bar of 15% and 90% for predicting no change", "least_change_taken_as_resolved": "57%"}, "mean bond length": {"bar": "missed, with an error in a change of 2.7% among films, against a bar of 2% and 22% for predicting no change", "least_change_taken_as_resolved": "4%"}, "mean coordination number": {"bar": "missed, with an error in a change of 13% (15% among films), against a bar of 10% and 69% for predicting no change", "least_change_taken_as_resolved": "17%"}}}, "atoms_in_the_cell": {"Ga": 4, "O": 59, "W": 7, "Zn": 32}, "density_g_per_cm3": 5.638, "youngs_modulus_gpa": 68.705, "mean_coordination": 4.349, "mean_bond_length_angstrom": 1.945, "formation_energy_ev_per_atom": -1.783, "bulk_modulus_gpa": 58.454, "shear_modulus_gpa": 26.342, "failures": [], "structure_from_the_learned_potential": {"cubic_cell_side_angstrom": 11.167, "positions_angstrom": {"Ga": [[10.751, 3.666, 7.532], [11.043, 3.128, 10.46], [8.375, 7.312, 6.304], [1.001, 0.798, 7.508]], "O": [[9.774, 3.036, 4.458], [6.053, 8.426, 2.165], [0.709, 4.013, 8.98], [1.447, 6.698, 4.735], [2.354, 5.927, 7.126], [1.488, 0.227, 5.825], [3.597, 0.129, 3.803], [4.369, 1.976, 10.05], [2.461, 7.614, 9.195], [0.499, 4.183, 2.666], [1.469, 2.598, 0.014], [5.902, 10.949, 0.148], [10.522, 8.83, 10.165], [8.129, 7.739, 4.059], [4.213, 5.139, 4.537], [6.979, 3.012, 4.313], [9.949, 4.236, 0.305], [0.664, 10.739, 8.805], [7.266, 8.773, 6.504], [2.868, 10.866, 1.145], [11.155, 10.468, 1.703], [5.364, 7.461, 4.711], [4.688, 1.159, 6.236], [10.942, 7.198, 2.085], [5.653, 10.733, 8.53], [5.7, 5.414, 2.135], [8.793, 9.175, 1.747], [3.216, 4.802, 9.398], [7.168, 3.29, 0.734], [7.124, 8.905, 9.979], [7.68, 1.259, 6.43], [1.165, 5.952, 10.923], [1.302, 1.326, 2.955], [0.17, 6.452, 8.328], [8.934, 11.154, 3.622], [5.061, 4.089, 6.874], [8.571, 4.984, 2.857], [7.156, 1.574, 9.609], [8.987, 3.705, 7.944], [0.038, 4.827, 6.181], [10.115, 7.274, 5.835], [10.737, 1.877, 7.171], [7.571, 5.645, 6.027], [8.3, 6.974, 8.227], [5.194, 6.832, 7.716], [1.641, 9.379, 3.57], [6.59, 4.735, 9.631], [8.487, 10.763, 8.613], [9.54, 1.662, 1.717], [8.571, 11.081, 0.141], [2.216, 3.211, 5.152], [2.53, 1.75, 8.012], [3.502, 3.682, 2.133], [3.671, 9.261, 6.304], [2.993, 6.589, 2.253], [6.302, 10.221, 4.403], [8.423, 6.811, 0.386], [1.105, 8.355, 6.909], [9.954, 1.774, 9.894]], "W": [[9.427, 10.966, 1.912], [6.926, 10.888, 9.808], [4.055, 5.247, 2.764], [1.718, 5.926, 9.252], [0.597, 6.644, 6.282], [2.186, 10.971, 2.796], [6.501, 8.508, 3.884]], "Zn": [[8.522, 1.594, 4.702], [6.545, 8.049, 8.295], [0.072, 5.441, 1.261], [1.718, 2.941, 1.853], [0.466, 3.486, 4.592], [3.513, 7.728, 7.365], [7.257, 8.404, 0.681], [8.512, 2.045, 0.024], [7.596, 10.592, 6.724], [2.592, 2.848, 9.622], [8.828, 1.744, 8.045], [7.801, 5.094, 8.131], [5.609, 5.844, 5.931], [7.994, 4.971, 0.057], [2.883, 1.533, 5.56], [4.324, 1.055, 8.161], [6.909, 3.844, 2.574], [4.165, 0.579, 0.131], [8.993, 6.821, 2.457], [5.96, 3.023, 10.356], [1.453, 7.496, 2.998], [8.434, 4.427, 4.805], [6.016, 2.55, 5.938], [9.082, 7.628, 9.812], [4.978, 5.088, 8.614], [0.861, 8.863, 8.829], [9.816, 3.464, 2.448], [10.657, 8.598, 0.851], [4.753, 10.538, 5.495], [3.198, 4.378, 6.219], [10.158, 10.917, 9.742], [1.914, 9.586, 5.641]]}}, "structure_relaxed_by_dft": {"cubic_cell_side_angstrom": 11.067, "positions_angstrom": {"Ga": [[10.574, 3.742, 7.625], [10.992, 2.952, 10.452], [8.259, 7.336, 6.158], [1.033, 1.004, 7.309]], "O": [[9.662, 2.974, 4.412], [6.138, 8.114, 1.985], [0.697, 4.026, 9.046], [1.453, 6.506, 4.737], [2.131, 5.618, 7.228], [1.415, 0.33, 5.648], [3.456, 0.177, 3.591], [4.313, 2.035, 9.853], [2.528, 7.589, 9.124], [0.528, 4.163, 2.686], [1.552, 2.446, 0.063], [5.677, 0.001, 0.19], [10.603, 8.834, 10.008], [8.015, 7.669, 4.161], [4.309, 4.908, 4.514], [6.942, 2.983, 4.251], [9.907, 4.05, 0.399], [0.839, 10.812, 8.626], [7.065, 8.772, 6.419], [2.688, 10.692, 0.984], [0.001, 10.277, 1.743], [5.16, 7.402, 4.556], [4.607, 1.234, 6.018], [10.929, 7.144, 2.129], [5.521, 10.772, 8.462], [5.692, 5.328, 2.066], [8.804, 8.881, 1.795], [3.208, 4.854, 9.525], [7.162, 3.254, 0.717], [6.718, 8.85, 9.966], [7.584, 1.31, 6.448], [1.076, 6.052, 10.89], [1.148, 1.295, 2.871], [0.079, 6.49, 8.368], [8.795, 10.946, 3.665], [4.986, 4.001, 6.978], [8.569, 5.026, 2.848], [7.136, 1.569, 9.549], [8.899, 3.772, 8.324], [10.864, 4.823, 6.169], [10.08, 7.359, 5.858], [10.558, 1.975, 7.142], [7.452, 5.592, 5.981], [8.232, 6.992, 8.07], [5.092, 6.812, 7.613], [1.659, 9.231, 3.564], [6.522, 4.778, 9.583], [8.347, 10.572, 8.65], [9.492, 1.527, 1.765], [8.296, 10.86, 0.326], [2.203, 3.248, 5.003], [2.508, 2.129, 7.755], [3.612, 3.433, 2.096], [3.66, 9.44, 6.291], [2.986, 6.353, 2.246], [6.134, 10.114, 4.04], [8.7, 6.679, 0.059], [1.333, 8.221, 6.868], [9.902, 1.595, 9.898]], "W": [[9.298, 10.752, 1.961], [6.723, 10.766, 9.819], [4.087, 5.036, 2.754], [1.715, 5.933, 9.246], [0.6, 6.56, 6.277], [1.989, 10.818, 2.634], [6.374, 8.368, 3.722]], "Zn": [[8.425, 1.536, 4.694], [6.522, 7.988, 8.239], [0.015, 5.389, 1.284], [1.75, 2.933, 1.902], [0.414, 3.468, 4.62], [3.576, 7.936, 7.362], [7.434, 8.078, 0.512], [8.424, 1.924, 0.084], [7.465, 10.544, 6.815], [2.578, 2.925, 9.559], [8.657, 1.794, 8.109], [7.64, 5.102, 7.981], [5.444, 5.767, 5.882], [8.055, 4.878, 10.997], [2.871, 1.51, 5.078], [4.275, 1.213, 7.945], [6.92, 3.821, 2.525], [3.899, 0.727, 0.08], [9.066, 6.874, 2.66], [5.94, 3.016, 10.24], [1.55, 7.355, 3.017], [8.37, 4.416, 4.756], [5.957, 2.615, 5.867], [9.545, 7.266, 9.419], [4.901, 5.146, 8.635], [1.095, 8.957, 8.742], [9.758, 3.383, 2.428], [10.636, 8.414, 0.765], [4.76, 10.534, 5.274], [3.053, 3.929, 6.544], [10.138, 10.747, 9.517], [1.884, 9.579, 5.567]]}}, "run_times": ["melt and quench on the learned potential PET-MAD-S 1.6 (with VASP's single points, to correct its pressure), 6 runs (102 to 103 atoms): 2,818 to 7,136 s each on 16 vCPUs (AMD EPYC).", "r²SCAN+rVV10 relaxation in VASP, 6 runs (102 to 103 atoms): 817 to 3,312 s each on 16 vCPUs (AMD EPYC, Intel Xeon).", "r²SCAN response to a field in VASP, 4 runs (103 atoms): 2,917 to 4,949 s each on 16 vCPUs (AMD EPYC).", "r²SCAN+rVV10 force constants in VASP, 4 runs (103 atoms): 1,225 to 1,878 s each on 16 vCPUs (AMD EPYC, Intel Xeon).", "r²SCAN+rVV10 elastic constants in VASP, 6 runs (102 to 103 atoms): 1,935 to 3,214 s each on 16 vCPUs (AMD EPYC, Intel Xeon).", "HSE06 levels in VASP, 4 runs (103 atoms): 319 to 538 s each on 16 vCPUs (AMD EPYC, Intel Xeon).", "r²SCAN optical spectrum in VASP, 4 runs (103 atoms): 1,512 to 3,069 s each on 16 vCPUs (AMD EPYC, Intel Xeon)."]}